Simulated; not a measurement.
{"formula": "Mn3Ti5O16", "space_group": "Cm", "property": "band gap", "method": {"name": "HSE06, without phonons or spin–orbit coupling", "program": "dft", "known_error": "In our tests on 44 magnetic insulators of 3d metals, HSE06 missed the measured gap, mostly an edge of absorption, by 0.7 eV on average, and was usually too wide."}, "notes": ["Whether the gap is direct is judged in the zone of the magnetic cell, which is twice as large as the crystal's primitive cell and folds its bands.", "Excitations within a partly filled d shell can absorb light far below this gap.", "The remaining notes are on the crystal's structure and ground state.", "r²SCAN+U can choose the wrong magnetic order, or give one to a crystal that really has none."], "structure": {"cell": {"a": 10.044, "b": 5.808, "c": 8.956, "beta": 91.37}, "sites": [["Mn", "2a", 0, 0, 0], ["Mn", "4b", 0.0871, 0.2544, 0.4991], ["Ti", "2a", 0.3359, 0, 0.4962], ["Ti", "2a", 0.5055, 0, 0.2184], ["Ti", "2a", 0.8454, 0, 0.7156], ["Ti", "4b", 0.251, 0.2527, 0.9958], ["O", "2a", 0.0077, 0, 0.607], ["O", "2a", 0.1642, 0, 0.8951], ["O", "2a", 0.1657, 0, 0.3959], ["O", "2a", 0.3425, 0, 0.1086], ["O", "2a", 0.5119, 0, 0.6078], ["O", "2a", 0.6508, 0, 0.3808], ["O", "2a", 0.6938, 0, 0.8688], ["O", "2a", 0.8421, 0, 0.1095], ["O", "4b", 0.0878, 0.2524, 0.1098], ["O", "4b", 0.2578, 0.2523, 0.6092], ["O", "4b", 0.4139, 0.2863, 0.8747], ["O", "4b", 0.4363, 0.2189, 0.3736]], "relaxed_in": "r²SCAN+U (U = 1.7 eV on Mn and 1.4 eV on Ti)", "starting_structure": "a calculated one from the Alexandria database"}, "values": {"band_gap_eV": 3.44, "gap_type": "indirect", "least_direct_gap_eV": 3.53, "sizes_of_the_largest_moments_within_atomic_spheres_μB": {"Mn": 2.65}}, "ground_state": {"method": "r²SCAN+U", "program": "dft", "energy_above_hull_meV_per_atom": 97, "band_gap_eV": 2.3, "magnetic_order": "antiferromagnetic"}, "run_times": {"this_property": ["HSE06 single point with band energies (48 atoms, 16 k-points, bands at 4 k-points, spin-polarised): 1.7 min on 32 vCPUs (AMD EPYC)."]}}